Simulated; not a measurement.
{"material": "amorphous Si₈₇Ca₁₃ oxynitride with 62% N", "family": "silicate glasses and oxynitrides", "design": {"base": "Si", "second": "Ca", "second_percent": 13, "third": null, "third_percent": 0, "fourth": null, "fourth_percent": 0, "nitrogen": 62}, "nominal_atomic_percent": {"Ca": 5.36, "N": 36.46, "O": 22.35, "Si": 35.84}, "method": "One cell of this glass, which learned potentials quenched from the melt and DFT then relaxed. One cell's values scatter about the glass's. Springs kept the hot anions from pairing. So fast a quench leaves more disorder than a real glass has, and the composition may really crystallise or unmix. VASP then calculated the cells in r²SCAN+rVV10 at one k-point, without spin. A cell counts as relaxed if no force is over 0.15 eV/Å. A learned potential proposes how the ions follow a strain or a field, and directions in which it slides are pinned. That can leave one cell's modulus a fifth too high. The moduli are Voigt's averages, an upper bound. Neighbours are counted within 1.32 times the cation's usual distance to its three nearest anions, and their means are over the cations. The mean bond length averages each kind of bond's median. The formation energy is from the elements' crystals and molecules, whose runs had their own cutoff and k-meshes, with no correction. The electrons' responses are plain r²SCAN's. The spectrum is of independent electrons on a finer mesh, with the empty bands raised by HSE06's shift. Tauc's line is fitted where α is 30,000 to 200,000 per cm, and no gap is given where it ends well below the cells' lowest transitions. The index is at 633 nm, from ε∞ in a finite field, with that spectrum's dispersion.", "check_against_measurements": {"summary": "Against measurements on dense films and bulk glasses of oxides and oxynitrides, this method's mean error, and its root-mean-square error in a change, were: density 1% low and 5% (45 cases); Young's modulus 18% low and 21% (29 cases); index 1% high and 3% (34 cases); dielectric constant κ 3% low and 37% (76 cases); Tauc gap 13% low and 23% (31 cases, and 1 with no value). Over amorphous materials of all sorts, they were 1% high and 2% for 50 bond lengths, and 1% high and 13% for 53 coordination numbers. No formation energy or thermal conductivity was compared.", "properties": {"density": {"bar": "met", "least_change_taken_as_resolved": "12%"}, "Young's modulus": {"bar": "missed, with an error in a change of 21% (23% among films), against a bar of 11% and 64% for predicting no change", "least_change_taken_as_resolved": "26%"}, "refractive index": {"bar": "missed, with an error in a change of 4.1% among films, against a bar of 3.5% and 19% for predicting no change", "least_change_taken_as_resolved": "7%"}, "dielectric constant κ": {"bar": "missed, with an error in a change of 37% (45% among films), against a bar of 15% and 90% for predicting no change", "least_change_taken_as_resolved": "45%"}, "Tauc gap": {"bar": "missed, with an error in a change of 23%, against a bar of 9% and 39% for predicting no change", "least_change_taken_as_resolved": "26%"}, "mean bond length": {"bar": "missed, with an error in a change of 2.7% among films, against a bar of 2% and 22% for predicting no change", "least_change_taken_as_resolved": "4%"}, "mean coordination number": {"bar": "missed, with an error in a change of 13% (15% among films), against a bar of 10% and 69% for predicting no change", "least_change_taken_as_resolved": "17%"}}}, "atoms_in_the_cell": {"Ca": 6, "N": 38, "O": 23, "Si": 37}, "density_g_per_cm3": 2.763, "youngs_modulus_gpa": 118.387, "mean_coordination": 4.279, "mean_bond_length_angstrom": 1.885, "formation_energy_ev_per_atom": -1.777, "bulk_modulus_gpa": 75.437, "shear_modulus_gpa": 47.796, "failures": [], "structure_from_the_learned_potential": {"cubic_cell_side_angstrom": 10.959, "positions_angstrom": {"Ca": [[0.054, 7.949, 6.987], [7.74, 9.419, 4.724], [5.619, 5.889, 2.226], [3.868, 4.285, 7.686], [5.183, 0.029, 9.147], [0.832, 7.174, 2.401]], "N": [[9.243, 0.733, 8.508], [0.489, 6.059, 8.614], [0.385, 1.672, 10.215], [4.906, 4.78, 4.584], [3.765, 8.745, 4.592], [4.938, 4.033, 9.734], [0.876, 8.101, 10.274], [3.002, 5.867, 2.747], [8.562, 9.675, 2.396], [3.229, 9.489, 9.096], [7.006, 8.793, 0.683], [4.766, 2.348, 6.169], [8.857, 5.391, 7.906], [9.913, 10.054, 10.835], [4.621, 8.007, 1.914], [7.023, 1.263, 4.784], [4.686, 8.072, 7.289], [6.023, 5.362, 7.249], [2.486, 9.948, 6.401], [1.632, 5.782, 0.342], [5.065, 2.212, 3.207], [3.442, 3.602, 1.158], [0.705, 10.28, 8.744], [0.3, 0.741, 6.497], [6.706, 0.812, 7.612], [9.196, 1.998, 6.128], [7.092, 0.978, 1.824], [0.206, 3.339, 7.808], [2.969, 3.279, 3.92], [8.918, 3.064, 3.434], [10.913, 0.743, 1.892], [2.14, 10.3, 0.471], [2.874, 1.023, 1.98], [7.475, 4.044, 5.672], [5.039, 10.366, 0.507], [0.021, 5.269, 3.491], [7.458, 3.281, 8.687], [5.912, 10.181, 3.185]], "O": [[7.242, 7.614, 8.049], [7.549, 6.972, 2.687], [3.901, 1.512, 10.463], [5.246, 10.487, 6.008], [2.21, 1.437, 8.094], [2.201, 5.361, 5.359], [6.921, 3.516, 0.501], [0.09, 3.412, 1.615], [7.105, 1.189, 10.186], [9.265, 7.664, 9.415], [9.121, 2.155, 0.444], [9.19, 9.893, 6.28], [2.405, 3.493, 9.519], [7.23, 5.71, 9.995], [0.491, 3.289, 5.149], [5.05, 7.805, 10.089], [9.591, 7.57, 0.972], [0.343, 9.348, 2.115], [2.976, 6.692, 9.008], [6.508, 6.951, 5.447], [10.709, 5.574, 6.205], [1.893, 10.429, 3.642], [0.947, 8.185, 4.875]], "Si": [[3.747, 3.162, 10.47], [6.074, 7.096, 7.076], [2.051, 9.324, 4.787], [4.111, 9.341, 6.195], [6.223, 1.008, 3.294], [8.209, 2.619, 4.877], [1.487, 6.526, 9.821], [5.288, 8.678, 0.49], [3.926, 8.011, 8.897], [6.905, 10.236, 1.645], [7.543, 2.006, 0.589], [7.713, 1.553, 8.669], [0.618, 4.932, 5.005], [10.448, 0.225, 9.603], [6.248, 5.244, 5.502], [10.023, 10.249, 1.636], [9.56, 0.4, 6.809], [10.86, 2.4, 6.359], [10.687, 2.036, 0.815], [1.563, 0.064, 7.42], [1.474, 10.799, 2.066], [3.2, 4.97, 4.115], [8.171, 6.575, 8.941], [8.183, 8.052, 1.72], [4.675, 9.005, 3.209], [10.569, 5.003, 7.78], [3.568, 0.278, 0.605], [2.59, 5.055, 1.375], [6.583, 4.148, 9.95], [3.484, 2.468, 2.502], [10.179, 8.347, 10.574], [7.567, 4.368, 7.385], [4.527, 2.972, 4.662], [1.231, 2.494, 8.959], [1.783, 9.532, 9.951], [5.911, 1.089, 6.209], [10.238, 3.874, 2.974]]}}, "structure_relaxed_by_dft": {"cubic_cell_side_angstrom": 10.943, "positions_angstrom": {"Ca": [[10.91, 7.959, 6.94], [7.772, 9.334, 4.663], [5.734, 5.829, 2.253], [3.823, 4.324, 7.694], [5.203, 10.934, 9.135], [0.827, 7.161, 2.355]], "N": [[9.227, 0.734, 8.491], [0.492, 6.078, 8.574], [0.385, 1.67, 10.195], [4.896, 4.787, 4.573], [3.748, 8.709, 4.598], [4.936, 4.034, 9.716], [0.893, 8.082, 10.289], [2.99, 5.883, 2.723], [8.558, 9.684, 2.396], [3.235, 9.476, 9.094], [7.009, 8.757, 0.676], [4.753, 2.376, 6.186], [8.85, 5.392, 7.9], [9.914, 10.045, 10.828], [4.657, 7.932, 1.932], [7.005, 1.264, 4.797], [4.683, 8.074, 7.286], [6.011, 5.367, 7.252], [2.456, 9.913, 6.391], [1.641, 5.731, 0.308], [5.046, 2.195, 3.231], [3.45, 3.585, 1.156], [0.697, 10.248, 8.731], [0.298, 0.74, 6.483], [6.691, 0.81, 7.607], [9.189, 1.996, 6.086], [7.035, 0.979, 1.821], [0.234, 3.338, 7.773], [2.957, 3.295, 3.914], [8.837, 3.096, 3.397], [10.912, 0.759, 1.898], [2.166, 10.267, 0.483], [2.883, 1.019, 1.98], [7.459, 4.05, 5.67], [5.073, 10.307, 0.531], [10.918, 5.286, 3.474], [7.46, 3.279, 8.689], [5.88, 10.161, 3.182]], "O": [[7.248, 7.608, 8.038], [7.571, 7.016, 2.738], [3.95, 1.487, 10.46], [5.188, 10.503, 6.012], [2.211, 1.415, 8.085], [2.181, 5.382, 5.33], [6.92, 3.523, 0.517], [0.033, 3.44, 1.586], [7.071, 1.186, 10.173], [9.259, 7.664, 9.417], [9.098, 2.099, 0.425], [9.183, 9.859, 6.262], [2.421, 3.464, 9.508], [7.233, 5.706, 9.994], [0.487, 3.296, 5.111], [5.043, 7.759, 10.064], [9.592, 7.558, 0.986], [0.354, 9.342, 2.113], [2.975, 6.671, 8.977], [6.483, 6.958, 5.439], [10.669, 5.571, 6.181], [1.914, 10.407, 3.641], [0.914, 8.161, 4.855]], "Si": [[3.763, 3.138, 10.459], [6.066, 7.099, 7.076], [2.039, 9.289, 4.78], [4.087, 9.328, 6.194], [6.209, 0.994, 3.314], [8.175, 2.626, 4.863], [1.486, 6.511, 9.794], [5.3, 8.594, 0.496], [3.922, 7.995, 8.878], [6.785, 10.233, 1.582], [7.519, 1.997, 0.599], [7.701, 1.549, 8.663], [0.599, 4.946, 4.976], [10.431, 0.221, 9.588], [6.226, 5.238, 5.51], [10.008, 10.252, 1.649], [9.536, 0.4, 6.787], [10.851, 2.397, 6.322], [10.666, 2.036, 0.809], [1.549, 0.051, 7.407], [1.48, 10.78, 2.069], [3.19, 4.988, 4.09], [8.175, 6.574, 8.936], [8.196, 8.084, 1.732], [4.674, 8.95, 3.22], [10.561, 5.004, 7.758], [3.59, 0.259, 0.624], [2.632, 5.06, 1.348], [6.583, 4.146, 9.945], [3.482, 2.466, 2.512], [10.18, 8.343, 10.572], [7.562, 4.364, 7.38], [4.509, 2.981, 4.673], [1.234, 2.485, 8.936], [1.786, 9.519, 9.945], [5.887, 1.103, 6.211], [10.166, 3.909, 2.942]]}}, "run_times": ["melt and quench on the learned potential PET-MAD-S 1.6 (with VASP's single points, to correct its pressure), 6 runs (97 to 104 atoms): 5,863 to 7,981 s each on 4 vCPUs (AMD EPYC).", "r²SCAN+rVV10 relaxation in VASP, 6 runs (97 to 104 atoms): 185 to 629 s each on 16 vCPUs (AMD EPYC, Intel Xeon).", "r²SCAN response to a field in VASP, 4 runs (97 to 100 atoms): 699 to 878 s each on 16 vCPUs (AMD EPYC, Intel Xeon).", "r²SCAN+rVV10 force constants in VASP, 4 runs (97 to 100 atoms): 327 to 581 s each on 16 vCPUs (AMD EPYC, Intel Xeon).", "r²SCAN+rVV10 elastic constants in VASP, 6 runs (97 to 104 atoms): 559 to 800 s each on 16 vCPUs (AMD EPYC, Intel Xeon).", "HSE06 levels in VASP, 4 runs (97 to 100 atoms): 91 to 178 s each on 16 vCPUs (AMD EPYC, Intel Xeon).", "r²SCAN optical spectrum in VASP, 4 runs (97 to 100 atoms): 370 to 494 s each on 16 vCPUs (AMD EPYC, Intel Xeon)."]}